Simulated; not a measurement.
{"series": "A free film of ZrO2 with faces that come from the fluorite cube's {100}, 6 layers of cations thick, at its crystal's own lattice, with 1 × (HF taken up) on each face of the cell", "what_changes": "the phase and its face", "about": "These values are gathered from the members' own records, and the series may have further members that aren't given here. A pair of members is compared in the methods that have both. The methods disagree on it if two put it in opposite orders, each by more than any stated margin, and it's otherwise too close to tell if one is within that margin. Signs are counted likewise. A percentage is null where the mean size is within the margin. Agreement between methods doesn't show that they're right.", "quantities": [{"quantity": "the mean surface energy of its two faces, against free HF at 0 K, in J/m²", "methods_and_checks": ["Single points, in VASP unless another code is named, on r²SCAN+rVV10 structures that the learned potential PET-MAD searched, at 0 K with static nuclei. One-shot HSE06 is HSE06's energy and levels on r²SCAN+rVV10's orbitals, without self-consistency. It hasn't been checked against measurements. A search with twice the effort, from another seed, found a lower form, by over 0.02 J/m², in 3 of 34 films with an ending or moved ions that keep their phase. The largest gain was 0.09 J/m², or 8% of their mean surface energy. The records give the forms so found, but a film with no such start may have missed as much."], "members": [{"member": "antipolar orthorhombic (Pbca), (100)", "note": "The bare film that its change counts from is only metastable, 0.33 J/m² over one that has left the phase, in r²SCAN+rVV10.", "r²SCAN+rVV10": 0.675, "r²SCAN": 0.497, "PBEsol": 0.442, "LDA": 0.461, "one-shot HSE06": 0.457, "HSE06": 0.453}, {"member": "monoclinic (P2₁/c), (001)", "r²SCAN+rVV10": 0.265, "r²SCAN": 0.105, "PBEsol": 0.126, "LDA": 0.133, "one-shot HSE06": 0.112, "HSE06": 0.109}, {"member": "monoclinic (P2₁/c), (010)", "r²SCAN+rVV10": 0.429, "r²SCAN": 0.273, "PBEsol": 0.285, "LDA": 0.295, "one-shot HSE06": 0.286, "HSE06": 0.283}, {"member": "monoclinic (P2₁/c), (100)", "r²SCAN+rVV10": 0.587, "r²SCAN": 0.427, "PBEsol": 0.39, "LDA": 0.418, "one-shot HSE06": 0.408, "HSE06": 0.404}, {"member": "non-polar orthorhombic (Pbcn), (100)", "note": "ZrO2's free Pbcn crystal isn't quite a minimum in r²SCAN+rVV10. It was cut through a plane of cations, which left at least one face grooved or stepped, with its outer plane only partly filled. Its layers here are equal groups of cations in order of their heights as cut, and one may span two planes. It lies on another cut of the crystal than the one that breaks the fewest bonds, on which it ended higher or left its phase. Like films may lie on either cut, and a difference between them can be mainly due to that. The bare film that its change counts from lies on another cut of the crystal, so that change includes rearranging the film from one cut to the other. The bare film that its change counts from is only metastable, 0.59 J/m² over one that has left the phase, in r²SCAN+rVV10.", "r²SCAN+rVV10": 0.581, "r²SCAN": 0.407, "PBEsol": 0.317, "LDA": 0.386, "one-shot HSE06": 0.348, "HSE06": 0.341}, {"member": "polar orthorhombic (Pca2₁), (001)", "note": "It has left its phase, as it was cut."}, {"member": "polar orthorhombic (Pca2₁), (010)", "note": "The bare film that its change counts from is only metastable, 0.37 J/m² over one that has left the phase, in r²SCAN+rVV10.", "r²SCAN+rVV10": 0.648, "r²SCAN": 0.479, "PBEsol": 0.424, "LDA": 0.442, "one-shot HSE06": 0.449, "HSE06": 0.444}, {"member": "polar orthorhombic (Pca2₁), (100)", "note": "The bare film that its change counts from is only metastable, 0.03 J/m² over one that has left the phase, in r²SCAN+rVV10.", "r²SCAN+rVV10": 0.221, "r²SCAN": 0.054, "PBEsol": 0.06, "LDA": 0.046, "one-shot HSE06": 0.056, "HSE06": 0.054}, {"member": "tetragonal (P4₂/nmc), (001)", "note": "It has left its phase, as it was cut. The bare film that its change counts from is only metastable, 0.03 J/m² over one that has left the phase, in r²SCAN+rVV10."}, {"member": "tetragonal (P4₂/nmc), (110)", "note": "A film that we count as having left this phase is 0.59 J/m² lower in r²SCAN+rVV10. Any faces with which it leaves its phase are passed over, so its faces needn't be those that it has at other thicknesses. The bare film that its change counts from is only metastable, 0.54 J/m² over one that has left the phase, in r²SCAN+rVV10.", "r²SCAN+rVV10": 0.662, "r²SCAN": 0.483, "PBEsol": 0.501, "LDA": 0.548, "one-shot HSE06": 0.494, "HSE06": 0.491}], "agreement": {"margin": 0.02, "all methods": {"on_each_member's_sign": {"agree": 8, "disagree": 0}, "on_each_pair's_order": {"agree": 24, "disagree": 0, "too_close_to_tell": 4}}, "r²SCAN against r²SCAN+rVV10": {"on_each_member's_sign": {"agree": 8, "disagree": 0}, "on_each_pair's_order": {"agree": 24, "disagree": 0, "too_close_to_tell": 4}, "mean_difference": -0.168, "mean_absolute_difference_as_percent_of_the_mean_size": 33.0, "mean_absolute_difference_in_changes_between_members_as_percent_of_their_mean_size": 5.1}, "PBEsol against r²SCAN+rVV10": {"on_each_member's_sign": {"agree": 8, "disagree": 0}, "on_each_pair's_order": {"agree": 24, "disagree": 0, "too_close_to_tell": 4}, "mean_difference": -0.19, "mean_absolute_difference_as_percent_of_the_mean_size": 37.4, "mean_absolute_difference_in_changes_between_members_as_percent_of_their_mean_size": 26.5}, "LDA against r²SCAN+rVV10": {"on_each_member's_sign": {"agree": 8, "disagree": 0}, "on_each_pair's_order": {"agree": 24, "disagree": 0, "too_close_to_tell": 4}, "mean_difference": -0.167, "mean_absolute_difference_as_percent_of_the_mean_size": 32.9, "mean_absolute_difference_in_changes_between_members_as_percent_of_their_mean_size": 21.6}, "one-shot HSE06 against r²SCAN+rVV10": {"on_each_member's_sign": {"agree": 8, "disagree": 0}, "on_each_pair's_order": {"agree": 24, "disagree": 0, "too_close_to_tell": 4}, "mean_difference": -0.182, "mean_absolute_difference_as_percent_of_the_mean_size": 35.8, "mean_absolute_difference_in_changes_between_members_as_percent_of_their_mean_size": 18.3}, "HSE06 against r²SCAN+rVV10": {"on_each_member's_sign": {"agree": 8, "disagree": 0}, "on_each_pair's_order": {"agree": 24, "disagree": 0, "too_close_to_tell": 4}, "mean_difference": -0.186, "mean_absolute_difference_as_percent_of_the_mean_size": 36.6, "mean_absolute_difference_in_changes_between_members_as_percent_of_their_mean_size": 19.1}}}, {"quantity": "the film's energy over the compound's usual crystal, against free HF at 0 K, in meV per cation", "methods_and_checks": ["Single points, in VASP unless another code is named, on r²SCAN+rVV10 structures that the learned potential PET-MAD searched, at 0 K with static nuclei. One-shot HSE06 is HSE06's energy and levels on r²SCAN+rVV10's orbitals, without self-consistency. It hasn't been checked against measurements. A search with twice the effort, from another seed, found a lower form, by over 0.02 J/m², in 3 of 34 films with an ending or moved ions that keep their phase. The largest gain was 0.09 J/m², or 8% of their mean surface energy. The records give the forms so found, but a film with no such start may have missed as much."], "members": [{"member": "antipolar orthorhombic (Pbca), (100)", "note": "The bare film that its change counts from is only metastable, 0.33 J/m² over one that has left the phase, in r²SCAN+rVV10.", "r²SCAN+rVV10": 208.9, "r²SCAN": 178.1, "PBEsol": 164.0, "LDA": 154.7, "one-shot HSE06": 181.8, "HSE06": 181.1}, {"member": "monoclinic (P2₁/c), (001)", "r²SCAN+rVV10": 74.1, "r²SCAN": 29.2, "PBEsol": 35.1, "LDA": 37.2, "one-shot HSE06": 31.4, "HSE06": 30.5}, {"member": "monoclinic (P2₁/c), (010)", "r²SCAN+rVV10": 119.7, "r²SCAN": 76.1, "PBEsol": 79.6, "LDA": 82.4, "one-shot HSE06": 79.6, "HSE06": 78.8}, {"member": "monoclinic (P2₁/c), (100)", "r²SCAN+rVV10": 169.2, "r²SCAN": 123.0, "PBEsol": 112.4, "LDA": 120.4, "one-shot HSE06": 117.5, "HSE06": 116.2}, {"member": "non-polar orthorhombic (Pbcn), (100)", "note": "ZrO2's free Pbcn crystal isn't quite a minimum in r²SCAN+rVV10. It was cut through a plane of cations, which left at least one face grooved or stepped, with its outer plane only partly filled. Its layers here are equal groups of cations in order of their heights as cut, and one may span two planes. It lies on another cut of the crystal than the one that breaks the fewest bonds, on which it ended higher or left its phase. Like films may lie on either cut, and a difference between them can be mainly due to that. The bare film that its change counts from lies on another cut of the crystal, so that change includes rearranging the film from one cut to the other. The bare film that its change counts from is only metastable, 0.59 J/m² over one that has left the phase, in r²SCAN+rVV10.", "r²SCAN+rVV10": 318.5, "r²SCAN": 249.2, "PBEsol": 255.4, "LDA": 315.0, "one-shot HSE06": 213.9, "HSE06": 215.4}, {"member": "polar orthorhombic (Pca2₁), (001)", "note": "It has left its phase, as it was cut.", "r²SCAN+rVV10": 101.3, "r²SCAN": 56.1, "PBEsol": 63.1, "LDA": 64.4, "one-shot HSE06": 56.7, "HSE06": 55.8}, {"member": "polar orthorhombic (Pca2₁), (010)", "note": "The bare film that its change counts from is only metastable, 0.37 J/m² over one that has left the phase, in r²SCAN+rVV10.", "r²SCAN+rVV10": 215.5, "r²SCAN": 183.4, "PBEsol": 170.6, "LDA": 163.3, "one-shot HSE06": 187.5, "HSE06": 186.6}, {"member": "polar orthorhombic (Pca2₁), (100)", "note": "The bare film that its change counts from is only metastable, 0.03 J/m² over one that has left the phase, in r²SCAN+rVV10.", "r²SCAN+rVV10": 93.8, "r²SCAN": 64.4, "PBEsol": 68.2, "LDA": 52.3, "one-shot HSE06": 77.3, "HSE06": 77.0}, {"member": "tetragonal (P4₂/nmc), (001)", "note": "It has left its phase, as it was cut. The bare film that its change counts from is only metastable, 0.03 J/m² over one that has left the phase, in r²SCAN+rVV10.", "r²SCAN+rVV10": 91.7, "r²SCAN": 53.2, "PBEsol": 46.2, "LDA": 26.0, "one-shot HSE06": 47.2, "HSE06": 46.7}, {"member": "tetragonal (P4₂/nmc), (110)", "note": "A film that we count as having left this phase is 0.59 J/m² lower in r²SCAN+rVV10. Any faces with which it leaves its phase are passed over, so its faces needn't be those that it has at other thicknesses. The bare film that its change counts from is only metastable, 0.54 J/m² over one that has left the phase, in r²SCAN+rVV10.", "r²SCAN+rVV10": 243.1, "r²SCAN": 212.8, "PBEsol": 216.4, "LDA": 205.4, "one-shot HSE06": 232.6, "HSE06": 230.5}], "agreement": {"margin": 3.0, "all methods": {"on_each_member's_sign": {"agree": 10, "disagree": 0}, "on_each_pair's_order": {"agree": 39, "disagree": 3, "too_close_to_tell": 3}}, "r²SCAN against r²SCAN+rVV10": {"on_each_member's_sign": {"agree": 10, "disagree": 0}, "on_each_pair's_order": {"agree": 42, "disagree": 1, "too_close_to_tell": 2}, "mean_difference": -41.0, "mean_absolute_difference_as_percent_of_the_mean_size": 25.1, "mean_absolute_difference_in_changes_between_members_as_percent_of_their_mean_size": 13.8}, "PBEsol against r²SCAN+rVV10": {"on_each_member's_sign": {"agree": 10, "disagree": 0}, "on_each_pair's_order": {"agree": 43, "disagree": 1, "too_close_to_tell": 1}, "mean_difference": -42.5, "mean_absolute_difference_as_percent_of_the_mean_size": 26.0, "mean_absolute_difference_in_changes_between_members_as_percent_of_their_mean_size": 14.3}, "LDA against r²SCAN+rVV10": {"on_each_member's_sign": {"agree": 10, "disagree": 0}, "on_each_pair's_order": {"agree": 43, "disagree": 1, "too_close_to_tell": 1}, "mean_difference": -41.5, "mean_absolute_difference_as_percent_of_the_mean_size": 25.4, "mean_absolute_difference_in_changes_between_members_as_percent_of_their_mean_size": 18.8}, "one-shot HSE06 against r²SCAN+rVV10": {"on_each_member's_sign": {"agree": 10, "disagree": 0}, "on_each_pair's_order": {"agree": 41, "disagree": 2, "too_close_to_tell": 2}, "mean_difference": -41.0, "mean_absolute_difference_as_percent_of_the_mean_size": 25.1, "mean_absolute_difference_in_changes_between_members_as_percent_of_their_mean_size": 29.1}, "HSE06 against r²SCAN+rVV10": {"on_each_member's_sign": {"agree": 10, "disagree": 0}, "on_each_pair's_order": {"agree": 41, "disagree": 2, "too_close_to_tell": 2}, "mean_difference": -41.7, "mean_absolute_difference_as_percent_of_the_mean_size": 25.5, "mean_absolute_difference_in_changes_between_members_as_percent_of_their_mean_size": 28.5}}}, {"quantity": "the film's gap, in eV", "methods_and_checks": ["Single points, in VASP unless another code is named, on r²SCAN+rVV10 structures that the learned potential PET-MAD searched, at 0 K with static nuclei. One-shot HSE06 is HSE06's energy and levels on r²SCAN+rVV10's orbitals, without self-consistency. The crystals' ionisation energies in HSE06, one-shot or self-consistent, against 9 from photoemission on oxides and GaN: 7% off on average (our mark is 10%), and 3 are too large in size; the changes between them are 71% off (mark 50%), and 24 of 27 go the right way. This missed our marks. A search with twice the effort, from another seed, found a lower form, by over 0.02 J/m², in 3 of 34 films with an ending or moved ions that keep their phase. The largest gain was 0.09 J/m², or 8% of their mean surface energy. The records give the forms so found, but a film with no such start may have missed as much. With hydrogen on the faces, the levels depend on which of several nearly tied arrangements is lowest. In 33 of our first 94 watered films with several forms, those within 0.1 eV of each other differed by over 0.5 eV in the vacuum's step, and by up to 1.9 eV, or 30% of an ionisation energy. One-shot gaps are wider than self-consistent ones by 10% in TiO2, 32% in CeO2, and within 5% of them in our other compounds that had both."], "members": [{"member": "antipolar orthorhombic (Pbca), (100)", "note": "The bare film that its change counts from is only metastable, 0.33 J/m² over one that has left the phase, in r²SCAN+rVV10.", "r²SCAN+rVV10": 4.3, "one-shot HSE06": 5.55, "HSE06": 5.44}, {"member": "monoclinic (P2₁/c), (001)", "r²SCAN+rVV10": 4.27, "one-shot HSE06": 5.46, "HSE06": 5.37}, {"member": "monoclinic (P2₁/c), (010)", "r²SCAN+rVV10": 4.35, "one-shot HSE06": 5.55, "HSE06": 5.45}, {"member": "monoclinic (P2₁/c), (100)", "r²SCAN+rVV10": 4.29, "one-shot HSE06": 5.47, "HSE06": 5.37}, {"member": "non-polar orthorhombic (Pbcn), (100)", "note": "ZrO2's free Pbcn crystal isn't quite a minimum in r²SCAN+rVV10. It was cut through a plane of cations, which left at least one face grooved or stepped, with its outer plane only partly filled. Its layers here are equal groups of cations in order of their heights as cut, and one may span two planes. It lies on another cut of the crystal than the one that breaks the fewest bonds, on which it ended higher or left its phase. Like films may lie on either cut, and a difference between them can be mainly due to that. The bare film that its change counts from lies on another cut of the crystal, so that change includes rearranging the film from one cut to the other. The bare film that its change counts from is only metastable, 0.59 J/m² over one that has left the phase, in r²SCAN+rVV10.", "r²SCAN+rVV10": 4.73, "one-shot HSE06": 5.96, "HSE06": 5.87}, {"member": "polar orthorhombic (Pca2₁), (001)", "note": "It has left its phase, as it was cut.", "r²SCAN+rVV10": 4.34, "one-shot HSE06": 5.55, "HSE06": 5.45}, {"member": "polar orthorhombic (Pca2₁), (010)", "note": "The bare film that its change counts from is only metastable, 0.37 J/m² over one that has left the phase, in r²SCAN+rVV10.", "r²SCAN+rVV10": 4.41, "one-shot HSE06": 5.66, "HSE06": 5.55}, {"member": "polar orthorhombic (Pca2₁), (100)", "note": "The bare film that its change counts from is only metastable, 0.03 J/m² over one that has left the phase, in r²SCAN+rVV10.", "r²SCAN+rVV10": 4.47, "one-shot HSE06": 5.72, "HSE06": 5.61}, {"member": "tetragonal (P4₂/nmc), (001)", "note": "It has left its phase, as it was cut. The bare film that its change counts from is only metastable, 0.03 J/m² over one that has left the phase, in r²SCAN+rVV10.", "r²SCAN+rVV10": 4.55, "one-shot HSE06": 5.76, "HSE06": 5.67}, {"member": "tetragonal (P4₂/nmc), (110)", "note": "A film that we count as having left this phase is 0.59 J/m² lower in r²SCAN+rVV10. Any faces with which it leaves its phase are passed over, so its faces needn't be those that it has at other thicknesses. The bare film that its change counts from is only metastable, 0.54 J/m² over one that has left the phase, in r²SCAN+rVV10.", "r²SCAN+rVV10": 4.32, "one-shot HSE06": 5.61, "HSE06": 5.48}], "agreement": {"margin": 0.05, "all methods": {"on_each_member's_sign": {"agree": 10, "disagree": 0}, "on_each_pair's_order": {"agree": 31, "disagree": 0, "too_close_to_tell": 14}}, "one-shot HSE06 against r²SCAN+rVV10": {"on_each_member's_sign": {"agree": 10, "disagree": 0}, "on_each_pair's_order": {"agree": 31, "disagree": 0, "too_close_to_tell": 14}, "mean_difference": 1.23, "mean_absolute_difference_as_percent_of_the_mean_size": 27.8, "mean_absolute_difference_in_changes_between_members_as_percent_of_their_mean_size": 25.4}, "HSE06 against r²SCAN+rVV10": {"on_each_member's_sign": {"agree": 10, "disagree": 0}, "on_each_pair's_order": {"agree": 33, "disagree": 0, "too_close_to_tell": 12}, "mean_difference": 1.12, "mean_absolute_difference_as_percent_of_the_mean_size": 25.5, "mean_absolute_difference_in_changes_between_members_as_percent_of_their_mean_size": 18.5}}}, {"quantity": "the crystal's ionisation energy through the film's faces, as their mean, in eV", "methods_and_checks": ["Single points, in VASP unless another code is named, on r²SCAN+rVV10 structures that the learned potential PET-MAD searched, at 0 K with static nuclei. One-shot HSE06 is HSE06's energy and levels on r²SCAN+rVV10's orbitals, without self-consistency. The crystals' ionisation energies in HSE06, one-shot or self-consistent, against 9 from photoemission on oxides and GaN: 7% off on average (our mark is 10%), and 3 are too large in size; the changes between them are 71% off (mark 50%), and 24 of 27 go the right way. This missed our marks. A search with twice the effort, from another seed, found a lower form, by over 0.02 J/m², in 3 of 34 films with an ending or moved ions that keep their phase. The largest gain was 0.09 J/m², or 8% of their mean surface energy. The records give the forms so found, but a film with no such start may have missed as much. With hydrogen on the faces, the levels depend on which of several nearly tied arrangements is lowest. In 33 of our first 94 watered films with several forms, those within 0.1 eV of each other differed by over 0.5 eV in the vacuum's step, and by up to 1.9 eV, or 30% of an ionisation energy. One-shot gaps are wider than self-consistent ones by 10% in TiO2, 32% in CeO2, and within 5% of them in our other compounds that had both."], "members": [{"member": "antipolar orthorhombic (Pbca), (100)", "note": "The bare film that its change counts from is only metastable, 0.33 J/m² over one that has left the phase, in r²SCAN+rVV10.", "r²SCAN+rVV10": 8.32, "one-shot HSE06": 9.07, "HSE06": 9.14}, {"member": "monoclinic (P2₁/c), (001)", "r²SCAN+rVV10": 7.8, "one-shot HSE06": 8.53, "HSE06": 8.55}, {"member": "monoclinic (P2₁/c), (010)", "r²SCAN+rVV10": 7.83, "one-shot HSE06": 8.57, "HSE06": 8.59}, {"member": "monoclinic (P2₁/c), (100)", "r²SCAN+rVV10": 8.23, "one-shot HSE06": 8.96, "HSE06": 9.02}, {"member": "non-polar orthorhombic (Pbcn), (100)", "note": "ZrO2's free Pbcn crystal isn't quite a minimum in r²SCAN+rVV10. It was cut through a plane of cations, which left at least one face grooved or stepped, with its outer plane only partly filled. Its layers here are equal groups of cations in order of their heights as cut, and one may span two planes. It lies on another cut of the crystal than the one that breaks the fewest bonds, on which it ended higher or left its phase. Like films may lie on either cut, and a difference between them can be mainly due to that. The bare film that its change counts from lies on another cut of the crystal, so that change includes rearranging the film from one cut to the other. The bare film that its change counts from is only metastable, 0.59 J/m² over one that has left the phase, in r²SCAN+rVV10.", "r²SCAN+rVV10": 8.33, "one-shot HSE06": 9.09, "HSE06": 9.13}, {"member": "polar orthorhombic (Pca2₁), (001)", "note": "It has left its phase, as it was cut."}, {"member": "polar orthorhombic (Pca2₁), (010)", "note": "The bare film that its change counts from is only metastable, 0.37 J/m² over one that has left the phase, in r²SCAN+rVV10.", "r²SCAN+rVV10": 8.2, "one-shot HSE06": 8.95, "HSE06": 9.02}, {"member": "polar orthorhombic (Pca2₁), (100)", "note": "The bare film that its change counts from is only metastable, 0.03 J/m² over one that has left the phase, in r²SCAN+rVV10.", "r²SCAN+rVV10": 7.99, "one-shot HSE06": 8.74, "HSE06": 8.78}, {"member": "tetragonal (P4₂/nmc), (001)", "note": "It has left its phase, as it was cut. The bare film that its change counts from is only metastable, 0.03 J/m² over one that has left the phase, in r²SCAN+rVV10."}, {"member": "tetragonal (P4₂/nmc), (110)", "note": "A film that we count as having left this phase is 0.59 J/m² lower in r²SCAN+rVV10. Any faces with which it leaves its phase are passed over, so its faces needn't be those that it has at other thicknesses. The bare film that its change counts from is only metastable, 0.54 J/m² over one that has left the phase, in r²SCAN+rVV10.", "r²SCAN+rVV10": 8.05, "one-shot HSE06": 8.77, "HSE06": 8.81}], "agreement": {"margin": 0.05, "all methods": {"on_each_member's_sign": {"agree": 8, "disagree": 0}, "on_each_pair's_order": {"agree": 24, "disagree": 0, "too_close_to_tell": 4}}, "one-shot HSE06 against r²SCAN+rVV10": {"on_each_member's_sign": {"agree": 8, "disagree": 0}, "on_each_pair's_order": {"agree": 24, "disagree": 0, "too_close_to_tell": 4}, "mean_difference": 0.741, "mean_absolute_difference_as_percent_of_the_mean_size": 9.2, "mean_absolute_difference_in_changes_between_members_as_percent_of_their_mean_size": 6.4}, "HSE06 against r²SCAN+rVV10": {"on_each_member's_sign": {"agree": 8, "disagree": 0}, "on_each_pair's_order": {"agree": 24, "disagree": 0, "too_close_to_tell": 4}, "mean_difference": 0.786, "mean_absolute_difference_as_percent_of_the_mean_size": 9.7, "mean_absolute_difference_in_changes_between_members_as_percent_of_their_mean_size": 12.9}}}, {"quantity": "the energy of the change from the bare film, against free HF at 0 K, in eV for each (HF taken up)", "methods_and_checks": ["Single points, in VASP unless another code is named, on r²SCAN+rVV10 structures that the learned potential PET-MAD searched, at 0 K with static nuclei. One-shot HSE06 is HSE06's energy and levels on r²SCAN+rVV10's orbitals, without self-consistency. It hasn't been checked against measurements. A search with twice the effort, from another seed, found a lower form, by over 0.02 J/m², in 3 of 34 films with an ending or moved ions that keep their phase. The largest gain was 0.09 J/m², or 8% of their mean surface energy. The records give the forms so found, but a film with no such start may have missed as much."], "members": [{"member": "antipolar orthorhombic (Pbca), (100)", "note": "The bare film that its change counts from is only metastable, 0.33 J/m² over one that has left the phase, in r²SCAN+rVV10.", "r²SCAN+rVV10": -2.41, "r²SCAN": -2.307, "PBEsol": -2.145, "LDA": -2.486, "one-shot HSE06": -2.167, "HSE06": -2.17}, {"member": "monoclinic (P2₁/c), (001)", "r²SCAN+rVV10": -2.614, "r²SCAN": -2.471, "PBEsol": -2.381, "LDA": -2.859, "one-shot HSE06": -2.285, "HSE06": -2.29}, {"member": "monoclinic (P2₁/c), (010)", "r²SCAN+rVV10": -1.961, "r²SCAN": -1.864, "PBEsol": -1.749, "LDA": -2.149, "one-shot HSE06": -1.689, "HSE06": -1.696}, {"member": "monoclinic (P2₁/c), (100)", "r²SCAN+rVV10": -2.357, "r²SCAN": -2.254, "PBEsol": -2.086, "LDA": -2.42, "one-shot HSE06": -2.106, "HSE06": -2.11}, {"member": "non-polar orthorhombic (Pbcn), (100)", "note": "ZrO2's free Pbcn crystal isn't quite a minimum in r²SCAN+rVV10. It was cut through a plane of cations, which left at least one face grooved or stepped, with its outer plane only partly filled. Its layers here are equal groups of cations in order of their heights as cut, and one may span two planes. It lies on another cut of the crystal than the one that breaks the fewest bonds, on which it ended higher or left its phase. Like films may lie on either cut, and a difference between them can be mainly due to that. The bare film that its change counts from lies on another cut of the crystal, so that change includes rearranging the film from one cut to the other. The bare film that its change counts from is only metastable, 0.59 J/m² over one that has left the phase, in r²SCAN+rVV10.", "r²SCAN+rVV10": -3.055, "r²SCAN": -2.985, "PBEsol": -2.856, "LDA": -3.175, "one-shot HSE06": -3.026, "HSE06": -3.016}, {"member": "polar orthorhombic (Pca2₁), (010)", "note": "The bare film that its change counts from is only metastable, 0.37 J/m² over one that has left the phase, in r²SCAN+rVV10.", "r²SCAN+rVV10": -2.418, "r²SCAN": -2.316, "PBEsol": -2.15, "LDA": -2.489, "one-shot HSE06": -2.175, "HSE06": -2.177}, {"member": "polar orthorhombic (Pca2₁), (100)", "note": "The bare film that its change counts from is only metastable, 0.03 J/m² over one that has left the phase, in r²SCAN+rVV10.", "r²SCAN+rVV10": -2.482, "r²SCAN": -2.331, "PBEsol": -2.244, "LDA": -2.717, "one-shot HSE06": -2.115, "HSE06": -2.12}, {"member": "tetragonal (P4₂/nmc), (001)", "note": "It has left its phase, as it was cut. The bare film that its change counts from is only metastable, 0.03 J/m² over one that has left the phase, in r²SCAN+rVV10.", "r²SCAN+rVV10": -2.475, "r²SCAN": -2.393, "PBEsol": -2.379, "LDA": -2.856, "one-shot HSE06": -2.344, "HSE06": -2.346}, {"member": "tetragonal (P4₂/nmc), (110)", "note": "A film that we count as having left this phase is 0.59 J/m² lower in r²SCAN+rVV10. Any faces with which it leaves its phase are passed over, so its faces needn't be those that it has at other thicknesses. The bare film that its change counts from is only metastable, 0.54 J/m² over one that has left the phase, in r²SCAN+rVV10.", "r²SCAN+rVV10": -2.436, "r²SCAN": -2.296, "PBEsol": -2.186, "LDA": -2.649, "one-shot HSE06": -2.131, "HSE06": -2.136}], "agreement": {"margin": 0.03, "all methods": {"on_each_member's_sign": {"agree": 9, "disagree": 0}, "on_each_pair's_order": {"agree": 26, "disagree": 5, "too_close_to_tell": 5}}, "r²SCAN against r²SCAN+rVV10": {"on_each_member's_sign": {"agree": 9, "disagree": 0}, "on_each_pair's_order": {"agree": 30, "disagree": 0, "too_close_to_tell": 6}, "mean_difference": 0.11, "mean_absolute_difference_as_percent_of_the_mean_size": 4.5, "mean_absolute_difference_in_changes_between_members_as_percent_of_their_mean_size": 11.1}, "PBEsol against r²SCAN+rVV10": {"on_each_member's_sign": {"agree": 9, "disagree": 0}, "on_each_pair's_order": {"agree": 31, "disagree": 0, "too_close_to_tell": 5}, "mean_difference": 0.226, "mean_absolute_difference_as_percent_of_the_mean_size": 9.1, "mean_absolute_difference_in_changes_between_members_as_percent_of_their_mean_size": 19.3}, "LDA against r²SCAN+rVV10": {"on_each_member's_sign": {"agree": 9, "disagree": 0}, "on_each_pair's_order": {"agree": 31, "disagree": 0, "too_close_to_tell": 5}, "mean_difference": -0.177, "mean_absolute_difference_as_percent_of_the_mean_size": 7.2, "mean_absolute_difference_in_changes_between_members_as_percent_of_their_mean_size": 41.2}, "one-shot HSE06 against r²SCAN+rVV10": {"on_each_member's_sign": {"agree": 9, "disagree": 0}, "on_each_pair's_order": {"agree": 26, "disagree": 3, "too_close_to_tell": 7}, "mean_difference": 0.241, "mean_absolute_difference_as_percent_of_the_mean_size": 9.8, "mean_absolute_difference_in_changes_between_members_as_percent_of_their_mean_size": 39.2}, "HSE06 against r²SCAN+rVV10": {"on_each_member's_sign": {"agree": 9, "disagree": 0}, "on_each_pair's_order": {"agree": 26, "disagree": 3, "too_close_to_tell": 7}, "mean_difference": 0.239, "mean_absolute_difference_as_percent_of_the_mean_size": 9.7, "mean_absolute_difference_in_changes_between_members_as_percent_of_their_mean_size": 37.8}}}, {"quantity": "the mean surface stress, in N/m", "methods_and_checks": ["Single points, in VASP unless another code is named, on r²SCAN+rVV10 structures that the learned potential PET-MAD searched, at 0 K with static nuclei. One-shot HSE06 is HSE06's energy and levels on r²SCAN+rVV10's orbitals, without self-consistency. It hasn't been checked against measurements. A search with twice the effort, from another seed, found a lower form, by over 0.02 J/m², in 3 of 34 films with an ending or moved ions that keep their phase. The largest gain was 0.09 J/m², or 8% of their mean surface energy. The records give the forms so found, but a film with no such start may have missed as much."], "members": [{"member": "antipolar orthorhombic (Pbca), (100)", "note": "The bare film that its change counts from is only metastable, 0.33 J/m² over one that has left the phase, in r²SCAN+rVV10.", "r²SCAN+rVV10": -1.29}, {"member": "monoclinic (P2₁/c), (001)", "r²SCAN+rVV10": 1.27}, {"member": "monoclinic (P2₁/c), (010)", "r²SCAN+rVV10": 1.28}, {"member": "monoclinic (P2₁/c), (100)", "r²SCAN+rVV10": 0.18}, {"member": "non-polar orthorhombic (Pbcn), (100)", "note": "ZrO2's free Pbcn crystal isn't quite a minimum in r²SCAN+rVV10. It was cut through a plane of cations, which left at least one face grooved or stepped, with its outer plane only partly filled. Its layers here are equal groups of cations in order of their heights as cut, and one may span two planes. It lies on another cut of the crystal than the one that breaks the fewest bonds, on which it ended higher or left its phase. Like films may lie on either cut, and a difference between them can be mainly due to that. The bare film that its change counts from lies on another cut of the crystal, so that change includes rearranging the film from one cut to the other. The bare film that its change counts from is only metastable, 0.59 J/m² over one that has left the phase, in r²SCAN+rVV10.", "r²SCAN+rVV10": 0.37}, {"member": "polar orthorhombic (Pca2₁), (001)", "note": "It has left its phase, as it was cut."}, {"member": "polar orthorhombic (Pca2₁), (010)", "note": "The bare film that its change counts from is only metastable, 0.37 J/m² over one that has left the phase, in r²SCAN+rVV10.", "r²SCAN+rVV10": -0.95}, {"member": "polar orthorhombic (Pca2₁), (100)", "note": "The bare film that its change counts from is only metastable, 0.03 J/m² over one that has left the phase, in r²SCAN+rVV10.", "r²SCAN+rVV10": 0.01}, {"member": "tetragonal (P4₂/nmc), (001)", "note": "It has left its phase, as it was cut. The bare film that its change counts from is only metastable, 0.03 J/m² over one that has left the phase, in r²SCAN+rVV10."}, {"member": "tetragonal (P4₂/nmc), (110)", "note": "A film that we count as having left this phase is 0.59 J/m² lower in r²SCAN+rVV10. Any faces with which it leaves its phase are passed over, so its faces needn't be those that it has at other thicknesses. The bare film that its change counts from is only metastable, 0.54 J/m² over one that has left the phase, in r²SCAN+rVV10.", "r²SCAN+rVV10": 2.45}]}, {"quantity": "the polar shift in the film's middle, as a percentage of the crystal's", "methods_and_checks": ["Single points, in VASP unless another code is named, on r²SCAN+rVV10 structures that the learned potential PET-MAD searched, at 0 K with static nuclei. One-shot HSE06 is HSE06's energy and levels on r²SCAN+rVV10's orbitals, without self-consistency. It hasn't been checked against measurements. A search with twice the effort, from another seed, found a lower form, by over 0.02 J/m², in 3 of 34 films with an ending or moved ions that keep their phase. The largest gain was 0.09 J/m², or 8% of their mean surface energy. The records give the forms so found, but a film with no such start may have missed as much. With hydrogen on the faces, the levels depend on which of several nearly tied arrangements is lowest. In 33 of our first 94 watered films with several forms, those within 0.1 eV of each other differed by over 0.5 eV in the vacuum's step, and by up to 1.9 eV, or 30% of an ionisation energy."], "members": [{"member": "polar orthorhombic (Pca2₁), (001)", "note": "It has left its phase, as it was cut."}, {"member": "polar orthorhombic (Pca2₁), (010)", "note": "The bare film that its change counts from is only metastable, 0.37 J/m² over one that has left the phase, in r²SCAN+rVV10.", "r²SCAN+rVV10": 105.0}, {"member": "polar orthorhombic (Pca2₁), (100)", "note": "The bare film that its change counts from is only metastable, 0.03 J/m² over one that has left the phase, in r²SCAN+rVV10.", "r²SCAN+rVV10": 96.0}]}]}